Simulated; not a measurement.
{"formula": "K3USb3Se8", "space_group": "R-3m", "property": "band gap", "method": {"name": "HSE06, without phonons or spin–orbit coupling", "program": "dft", "known_error": "We have no test on such magnets, and in our tests on four magnetic dioxides of actinides HSE06 missed the measured gap by 0.3 eV on average."}, "notes": ["Whether the gap is direct is judged in the zone of the magnetic cell, which is twice as large as the crystal's primitive cell and folds its bands.", "HSE06 with spin–orbit coupling isn't set up here for magnets.", "Spin–orbit coupling, which is left out, splits a partly filled f shell, and may change this gap markedly.", "The remaining notes are on the crystal's structure and ground state.", "A partly filled 5f shell has several states in r²SCAN, and a calculation can end in one that is up to 0.1 eV per atom above the lowest, with another gap and another ranking of the magnetic orders.", "The ground state's moments on uranium are the spins alone, without the orbital moments that spin–orbit coupling brings. The real moments on uranium, and their order, may be quite different, or they may vanish.", "r²SCAN puts the filled 5f levels of uranium too high and the empty ones too low, so the real gap may be much wider than r²SCAN's.", "The ground state's band edges weren't searched for again with spin–orbit coupling, so its gap with that may be too wide. The ground state's two gaps alone don't show whether spin–orbit coupling has inverted the bands.", "r²SCAN+rVV10 can choose the wrong magnetic order, or give one to a crystal that really has none."], "caution": "The crystal's structure or ground state is in some doubt; see the notes after the results.", "structure": {"cell": {"a": 8.324, "c": 23.041}, "sites": [["K", "9d", 0.5, 0, 0.5], ["U", "3a", 0, 0, 0], ["Sb", "9e", 0.5, 0, 0], ["Se", "6c", 0, 0, 0.2632], ["Se", "18h", 0.1651, 0.8349, 0.0681]], "relaxed_in": "r²SCAN+rVV10", "starting_structure": "a calculated one from the Alexandria database"}, "values": {"band_gap_eV": 1.52, "gap_type": "indirect", "least_direct_gap_eV": 1.69, "band_gap_with_spin_orbit_eV": null}, "ground_state": {"method": "r²SCAN+rVV10", "program": "dft", "energy_above_hull_meV_per_atom": 23, "band_gap_eV": 0.87, "band_gap_with_spin_orbit_eV": 0.6, "magnetic_order": "antiferromagnetic"}, "notes_on_the_results": {"notes": ["The remaining notes are on the crystal's structure and ground state.", "In its magnetic order, a distortion strains the crystal by up to 0.3%, which is averaged out in the structure that is given."]}, "run_times": {"this_property": ["HSE06 single point with band energies, 2 runs (30 atoms, 8 k-points, bands at 7 k-points, spin-polarised): 37 min to 2.1 h each on 32 vCPUs (Intel Xeon).", "PBEsol+U single point, 2 runs (30 atoms, 4 k-points, spin-polarised): 1.7 to 14 min each on 4 vCPUs (Intel Xeon).", "PBEsol+U search for the lowest filling of the orbitals (30 atoms, 4 k-points, spin-polarised, light settings): 8.1 min on 16 vCPUs (Intel Xeon).", "Together these used 89 vCPU-hours."]}}